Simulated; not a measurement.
{"material": "amorphous SiO₂/largely crystalline HfO₂ with an oxide layer of 75% Be and 25% Th", "family": "dipole layers between amorphous silica and largely crystalline hafnia", "design": {"dopant": "Be", "codopant": "Th", "share": 25}, "added_cations_1e14_per_cm2": {"Be": 5.44, "Th": 1.81}, "method": "Learned potentials made this structure. NEP89 quenched the two films, and PET-MAD relaxed them, and then, with every mass set to 25 u, melted the middle of the stack at 5000 K, held it at 3200 K for 4.5 ps, cooled it to 1400 K in 9 ps and then to 100 K, and relaxed it. r²SCAN at 500 eV (PAW, Γ point, dipole correction) then relaxed it for up to 12 steps, towards 0.12 eV/Å. Atoms tagged 0 stayed where the potentials put them, and those tagged 2 moved as one body. The undoped stacks' and crystalline oxides' values were calculated beforehand in the DFT code, with the same PAW files. A threshold shift is the vacuum step of a blank, which is the same stack with a layer of HfO₂, less this stack's.", "check_against_measurements": "This method missed its check: for six elements, differences between mean shifts were 0.32 V off, where 0.25 was allowed and predicting no change gives 0.44. That supports a large change's direction, and not its size. The other quantities are unchecked. No measured shift was compared for Be. No measured shift was compared for Th.", "limits": "There is no silicon channel, gate metal or fixed charge, and the layer was put at the interface by hand. The potentials have no explicit long-range electrostatics. PET-MAD's energies favour large dipoles more than r²SCAN's do, so it probably exaggerates differences between layers. The slab's free faces can set its gap. The melt's height is fixed by an assumed volume for each oxide, which the added thickness mostly repeats.", "note": "This is one small glass. Its step scatters from glass to glass by 0.6 to 1.2 V, depending on the layer, so only the mean of many is a prediction. A state's shares are as the DFT code divides it among the atoms, and another division would give other shares.", "zero_of_the_shifts": "The blank only adds HfO₂ to HfO₂, which should shift nothing, yet its vacuum step lies 0.26 ± 0.05 V from that of the stack with no layer, for an unknown cause. So the zero of these shifts is unsure by about that much, and those from the blank were mostly more negative than the measured ones. This layer's mean shift is negative from the blank and positive from the stack with no layer, so the calculation doesn't show which way it moves a threshold.", "threshold_shift_of_all_cells_V": {"mean": -0.109, "standard_error": 0.065, "cells": 127, "mean_from_the_stack_with_no_layer": 0.157}, "r2SCAN": {"vacuum_step_hafnia_less_silica_eV": -1.114, "slab_gap_eV": 4.379, "highest_filled_state_shares": {"O": 0.95, "Si": 0.0, "Hf": 0.05, "Be": 0.0, "Th": 0.0}, "lowest_empty_state_shares": {"O": 0.4, "Si": 0.0, "Hf": 0.58, "Be": 0.02, "Th": 0.0}, "threshold_shift_V": -0.71, "largest_force_left_eV_per_angstrom": 0.077, "dopants": {"Be": {"effective_coordination_number": 3.27, "oxygen_bond_angstrom": 1.578, "share_of_its_oxygens_on_Si": 0.31, "share_of_its_oxygens_on_Hf": 0.75}, "Th": {"effective_coordination_number": 5.4, "oxygen_bond_angstrom": 2.332, "share_of_its_oxygens_on_Si": 0.38, "share_of_its_oxygens_on_Hf": 0.77}}, "Si_O_Si_bridges": 42, "oxygens_on_one_Si": 12, "O_O_bonds": 0}, "structure_from_the_learned_potentials": {"cell_angstrom": [10.5, 10.5, 28.0], "elements": "O Si O O O O O O Si Si O O O Si O O O Si O O Si O O O Si Si O Si Si Si Si O O O O O O Si Si O Si O Si O O O O O Si Si O O O Si O O O Si O O Si O Si O O Si Si O O O O O Hf O O O Hf O O O O O O O O O Hf O Hf O O O O O O O Hf O O O O O Hf O Hf O O O Hf O Hf Hf Hf O O O Hf O Hf Hf O O O Hf Hf O Hf O Hf O O Hf O O O Hf O Hf Hf Hf O Hf O O O O Be O Be O O O Be Th Be O Th O O Be Be O", "tags": "110000110001111101010001101100011000100010010101110001001001010101101000212111222211222212122122111221111212222212121111211221222122111112122111111111111111111111", "positions_angstrom": [[9.202, 6.227, 12.23], [0.736, 1.191, 9.189], [7.84, 9.416, 5.621], [8.157, 5.403, 7.41], [1.144, 0.239, 5.868], [3.814, 4.537, 5.608], [5.238, 8.903, 13.624], [6.677, 0.721, 9.652], [5.002, 1.686, 6.143], [2.759, 5.348, 6.571], [5.724, 2.92, 5.398], [6.734, 6.614, 11.803], [4.174, 10.261, 9.581], [7.993, 7.246, 12.571], [8.29, 8.765, 12.22], [2.982, 7.646, 14.465], [7.448, 3.324, 8.919], [10.05, 5.373, 11.153], [1.737, 1.59, 7.99], [3.29, 10.312, 12.121], [8.158, 5.497, 5.783], [0.932, 2.723, 5.67], [3.029, 6.828, 5.99], [9.227, 4.997, 9.807], [1.002, 7.854, 10.882], [9.995, 9.21, 8.674], [10.164, 8.555, 10.143], [10.425, 2.469, 11.697], [6.322, 9.556, 6.187], [4.019, 7.942, 6.605], [8.679, 4.283, 8.461], [5.956, 8.547, 10.234], [0.848, 6.252, 10.715], [1.177, 5.092, 6.47], [6.14, 9.698, 7.805], [0.122, 8.522, 5.625], [0.955, 1.51, 12.508], [4.744, 5.787, 8.467], [5.435, 4.437, 5.852], [9.903, 0.354, 8.723], [5.508, 7.149, 10.936], [5.652, 0.36, 5.527], [0.051, 3.935, 6.248], [5.247, 5.869, 9.963], [9.838, 3.474, 7.642], [5.772, 0.845, 12.362], [8.956, 8.503, 7.661], [1.626, 0.31, 10.198], [2.932, 9.94, 10.576], [6.238, 2.214, 9.123], [4.578, 7.365, 8.042], [5.369, 8.294, 5.773], [9.338, 4.465, 5.294], [4.328, 7.567, 13.523], [8.583, 6.984, 5.383], [2.973, 9.179, 6.515], [0.174, 2.397, 10.094], [1.333, 9.26, 6.472], [5.412, 1.902, 7.689], [5.369, 2.749, 10.433], [9.041, 8.372, 6.039], [1.292, 10.036, 14.664], [1.845, 1.586, 6.37], [0.87, 8.354, 12.394], [5.596, 4.886, 7.414], [5.453, 2.396, 12.051], [5.748, 9.905, 9.35], [3.397, 1.702, 5.961], [2.42, 8.405, 10.317], [3.217, 5.222, 8.154], [0.969, 8.95, 8.028], [6.674, 5.241, 5.153], [6.455, 7.804, 22.42], [4.122, 4.404, 16.072], [10.411, 6.065, 22.794], [4.242, 5.844, 19.099], [2.38, 1.102, 13.916], [8.368, 0.366, 14.45], [2.353, 9.562, 22.841], [5.158, 9.553, 22.79], [2.672, 4.306, 21.017], [10.452, 4.317, 20.83], [3.789, 9.448, 19.244], [9.336, 2.576, 19.214], [2.354, 6.056, 22.835], [7.928, 0.807, 21.029], [6.454, 0.804, 22.417], [7.6, 9.558, 22.847], [10.199, 4.362, 18.65], [10.458, 0.808, 20.834], [3.95, 2.808, 19.174], [10.404, 2.569, 22.784], [2.677, 0.806, 21.026], [1.3, 5.621, 18.851], [5.208, 7.798, 20.832], [7.93, 7.811, 21.036], [0.608, 3.918, 15.719], [4.175, 0.47, 14.424], [9.606, 0.76, 16.772], [5.201, 4.303, 20.824], [2.348, 2.56, 22.836], [9.34, 4.546, 16.836], [10.264, 0.869, 18.552], [6.945, 4.788, 15.236], [5.288, 3.61, 14.69], [10.46, 7.822, 20.841], [0.046, 8.085, 17.264], [7.924, 4.312, 21.024], [3.792, 6.055, 21.307], [7.595, 2.558, 22.835], [9.042, 6.061, 21.32], [1.204, 4.31, 22.414], [1.068, 8.104, 15.496], [5.207, 0.8, 20.829], [1.945, 2.645, 14.97], [5.157, 6.049, 22.786], [4.736, 7.781, 18.574], [6.387, 2.049, 15.223], [1.031, 7.454, 18.869], [8.413, 7.99, 18.102], [5.153, 2.556, 22.783], [1.689, 0.545, 18.254], [6.616, 3.323, 12.834], [1.21, 7.811, 22.424], [1.204, 0.81, 22.418], [0.903, 3.24, 17.545], [3.793, 9.557, 21.312], [7.6, 6.054, 22.845], [9.037, 2.562, 21.31], [6.588, 8.33, 18.599], [10.41, 9.569, 22.805], [3.788, 2.557, 21.306], [4.72, 0.476, 17.148], [4.984, 6.207, 14.257], [9.323, 9.592, 19.139], [8.077, 2.322, 13.917], [8.139, 6.749, 16.514], [6.45, 4.305, 22.412], [3.551, 0.877, 18.62], [9.046, 9.561, 21.324], [2.678, 7.809, 21.029], [3.504, 6.276, 16.038], [9.805, 8.231, 14.692], [9.269, 6.345, 19.122], [0.015, 4.054, 11.974], [9.016, 1.762, 12.155], [8.139, 5.246, 16.225], [7.946, 9.178, 16.293], [8.838, 10.395, 15.883], [4.983, 7.594, 16.573], [4.219, 7.265, 11.935], [7.52, 7.197, 14.145], [6.511, 6.154, 14.66], [5.884, 10.177, 15.561], [4.48, 4.295, 19.359], [4.2, 2.883, 13.042], [9.956, 9.94, 12.936], [2.578, 7.59, 17.464], [1.425, 5.888, 15.6], [8.392, 7.806, 15.364], [4.688, 10.357, 12.916], [9.592, 3.28, 14.556]]}, "structure_after_r2SCAN": {"cell_angstrom": [10.5, 10.5, 28.0], "elements": "O Si O O O O O O Si Si O O O Si O O O Si O O Si O O O Si Si O Si Si Si Si O O O O O O Si Si O Si O Si O O O O O Si Si O O O Si O O O Si O O Si O Si O O Si Si O O O O O Hf O O O Hf O O O O O O O O O Hf O Hf O O O O O O O Hf O O O O O Hf O Hf O O O Hf O Hf Hf Hf O O O Hf O Hf Hf O O O Hf Hf O Hf O Hf O O Hf O O O Hf O Hf Hf Hf O Hf O O O O Be O Be O O O Be Th Be O Th O O Be Be O", "tags": "110000110001111101010001101100011000100010010101110001001001010101101000212111222211222212122122111221111212222212121111211221222122111112122111111111111111111111", "positions_angstrom": [[9.273, 6.353, 12.15], [0.734, 1.206, 9.184], [7.84, 9.416, 5.621], [8.157, 5.403, 7.41], [1.144, 0.239, 5.868], [3.814, 4.537, 5.608], [5.382, 9.006, 13.5], [6.703, 0.738, 9.642], [5.002, 1.686, 6.143], [2.759, 5.348, 6.571], [5.724, 2.92, 5.398], [6.807, 6.708, 11.765], [4.183, 10.344, 9.512], [8.065, 7.377, 12.508], [8.364, 8.894, 12.14], [3.145, 7.819, 14.433], [7.448, 3.324, 8.919], [10.106, 5.479, 11.078], [1.737, 1.59, 7.99], [3.396, 10.416, 12.055], [8.158, 5.497, 5.783], [0.932, 2.723, 5.67], [3.029, 6.828, 5.99], [9.24, 5.035, 9.781], [1.086, 7.918, 10.854], [9.995, 9.21, 8.674], [10.214, 8.615, 10.159], [10.528, 2.615, 11.645], [6.322, 9.556, 6.187], [4.019, 7.942, 6.605], [8.679, 4.283, 8.461], [5.946, 8.588, 10.211], [0.903, 6.334, 10.604], [1.177, 5.092, 6.47], [6.14, 9.698, 7.805], [0.122, 8.522, 5.625], [1.082, 1.688, 12.447], [4.744, 5.787, 8.467], [5.435, 4.437, 5.852], [9.903, 0.354, 8.723], [5.545, 7.178, 10.91], [5.652, 0.36, 5.527], [0.051, 3.935, 6.248], [5.285, 5.885, 9.952], [9.838, 3.474, 7.642], [5.889, 0.95, 12.392], [8.956, 8.503, 7.661], [1.612, 0.324, 10.212], [2.977, 10.009, 10.544], [6.237, 2.224, 9.121], [4.578, 7.365, 8.042], [5.369, 8.294, 5.773], [9.338, 4.465, 5.294], [4.462, 7.68, 13.477], [8.583, 6.984, 5.383], [2.973, 9.179, 6.515], [0.216, 2.458, 10.04], [1.333, 9.26, 6.472], [5.412, 1.902, 7.689], [5.384, 2.775, 10.431], [9.041, 8.372, 6.039], [1.356, 10.215, 14.502], [1.845, 1.586, 6.37], [0.984, 8.411, 12.37], [5.596, 4.886, 7.414], [5.539, 2.489, 12.059], [5.751, 9.944, 9.336], [3.397, 1.702, 5.961], [2.499, 8.466, 10.276], [3.217, 5.222, 8.154], [0.969, 8.95, 8.028], [6.674, 5.241, 5.153], [6.732, 8.115, 22.305], [4.301, 4.614, 16.071], [10.688, 6.376, 22.678], [4.555, 6.128, 18.943], [2.522, 1.294, 13.845], [8.574, 0.578, 14.362], [2.63, 9.873, 22.726], [5.435, 9.864, 22.675], [2.949, 4.617, 20.902], [10.729, 4.628, 20.715], [4.054, 9.766, 19.144], [9.581, 2.885, 19.115], [2.631, 6.367, 22.719], [8.205, 1.118, 20.914], [6.731, 1.116, 22.302], [7.877, 9.869, 22.731], [10.435, 4.677, 18.557], [10.736, 1.12, 20.718], [4.229, 3.115, 19.062], [10.681, 2.88, 22.669], [2.954, 1.118, 20.91], [1.512, 5.972, 18.792], [5.486, 8.11, 20.716], [8.207, 8.122, 20.92], [0.782, 4.133, 15.636], [4.251, 0.51, 14.392], [9.764, 1.08, 16.695], [5.478, 4.614, 20.709], [2.625, 2.872, 22.72], [9.561, 4.807, 16.74], [10.52, 1.189, 18.438], [7.115, 4.973, 15.213], [5.431, 3.815, 14.665], [10.737, 8.134, 20.726], [0.307, 8.317, 17.097], [8.201, 4.624, 20.908], [4.069, 6.367, 21.192], [7.872, 2.869, 22.72], [9.319, 6.372, 21.204], [1.481, 4.621, 22.298], [1.186, 8.268, 15.273], [5.484, 1.111, 20.714], [2.091, 2.808, 14.93], [5.434, 6.36, 22.67], [4.987, 8.093, 18.463], [6.523, 2.239, 15.154], [1.296, 7.809, 18.759], [8.651, 8.27, 17.994], [5.43, 2.868, 22.667], [1.939, 0.835, 18.126], [6.696, 3.47, 12.774], [1.487, 8.122, 22.308], [1.482, 1.121, 22.303], [1.136, 3.529, 17.474], [4.07, 9.868, 21.197], [7.877, 6.365, 22.729], [9.314, 2.873, 21.195], [6.829, 8.707, 18.436], [10.687, 9.88, 22.689], [4.065, 2.868, 21.19], [4.965, 0.731, 17.058], [5.132, 6.346, 14.239], [9.64, 9.859, 19.015], [8.212, 2.523, 13.87], [8.3, 6.97, 16.448], [6.727, 4.617, 22.297], [3.802, 1.185, 18.51], [9.323, 9.873, 21.209], [2.955, 8.12, 20.913], [3.685, 6.493, 16.062], [9.927, 8.336, 14.51], [9.454, 6.619, 19.023], [0.147, 4.195, 11.897], [9.113, 1.937, 12.096], [8.325, 5.465, 16.157], [8.223, 9.403, 16.178], [9.034, 10.677, 15.803], [5.217, 7.872, 16.437], [4.267, 7.286, 11.918], [7.632, 7.365, 14.093], [6.645, 6.348, 14.685], [6.044, 10.311, 15.468], [4.769, 4.589, 19.242], [4.288, 2.958, 13.059], [10.053, 10.085, 12.798], [2.907, 7.852, 17.492], [1.642, 6.076, 15.553], [8.551, 8.004, 15.276], [4.777, 10.445, 12.886], [9.742, 3.476, 14.476]]}, "run_times": ["melt and quench of 2 cells with the learned potential PET-MAD, 64 runs (162 atoms): 2,350 to 7,315 s each on 4 vCPUs (AMD EPYC, Intel Xeon).", "r²SCAN relaxation, 128 runs (162 atoms): 141 to 1,270 s each on 16 vCPUs (AMD EPYC, Intel Xeon).", "HSE06 single point, 4 runs (162 atoms): 645 to 1,052 s each on 16 vCPUs (AMD EPYC, Intel Xeon)."]}